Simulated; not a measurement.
{"property": "XPS core-level shifts at a defect", "host": "4H-SiC", "formula": "SiC", "space_group": "P6_3mc", "defect": "Ge on a site of Si", "symbol": "Ge_Si(0)", "charge": 0, "series": ["Core-level shifts of the host's atoms around a guest on a site of Si in 4H-SiC"], "method": "Every value is calculated by DFT, and not measured, in the plane-wave PAW program VASP 6.6.1. The cell has 160 sites, on a lattice from r²SCAN in our DFT code, with one mean-value k-point, a cutoff of 410 eV, a finer grid for the density than usual and the PAW files C, Ge_d_GW and Si_GW. The start is the lowest state of this charge in an earlier search of many sites, shapes and spins, in r²SCAN and HSE06. Its relaxation is in the meta-GGA r²SCAN, as a closed shell. That state's bonds, charges and core levels are used to choose at most three atoms, within 5.5 Å of the defect. On that structure, r²SCAN, the screened hybrid HSE06 and the GGA PBEsol give each one's binding energy as the difference of two total energies (ΔSCF), without and with a whole core hole. Its electron leaves the cell, the valence electrons relax, and the atoms and the other core electrons are held. The hole has no spin, and there is no spin–orbit coupling. Such an energy holds a constant of the PAW file, so only its shift is given, from a reference in the same supercell. Our own code aligns each cell with the perfect one by its far atoms' core levels, and takes out the potential of a charged defect's images, as Kumagai and Oba's point charges (Phys. Rev. B 89, 195205) in the crystal's calculated static permittivity. Bader charges are from critic2, with the smooth valence density summed in the whole density's basins, so they can differ from all-electron ones. The warm-ups start from neutral atoms' density, which in a charged cell draws a harmless warning from VASP's mixer (BRMIX).", "definitions": "A positive shift is to a higher binding energy. It's that between two peaks of one sample, with one Fermi level, in the limit of few defects. A defect that moves the Fermi level also moves all the peaks together, which isn't counted. A charged defect's own potential is counted, with no screening by free carriers or by a nearby defect of the other sign. The initial-state part is from the Kohn–Sham core level in the ground state, and the screening part is the rest, which is negative where the electrons screen the hole better than at the reference. The final state is the one that an SCF with a closed shell reached, and there are no satellites, widths or intensities. Few atoms lie beside a dilute defect, so a shift doesn't show that its peak could be seen. A small v is a vacancy.", "lab_check": "This method missed its lab check, whose mark was a mean miss of 25%. On 36 shifts of a host's atom with one or two known bonds changed, r²SCAN's mean miss was 0.63 eV, or 56% of the measured shifts' mean size (59% in HSE06 and 52% in PBEsol). Of the 34 that were measured at 0.3 eV or more, it gave 33 the right sign and 1 almost no shift, but it gave the smaller shift of Si–H in silicon the wrong sign. All are lines of O, C, Si, Ge or As, so no metal's line was checked, and none was measured at a lone defect in a bulk crystal. They are of the same bond at a surface, at an interface or in a film, where its strain, screening and charge differ. Our shift was too large in 13 of the 14 where our defect was charged (mostly O–H), and too small in 15 of the 22 where it was neutral. On 6 shifts between two forms of a guest, mostly in heavily doped or implanted samples, r²SCAN's mean miss was 2.55 eV (89%), with every sign right. Most of that miss is from two shifts in SiO₂ between forms of opposite charge, which it made about 2.5 times too large.", "known_error": "In our tests in r²SCAN, a cell about twice as large moved 35 shifts at 16 charged defects by a mean 0.02 eV (1.5% of their mean size) and at most 0.08, and 12 shifts at 6 neutral ones by a mean 0.04 eV (6%) and at most 0.15, at a deep defect in silicon. A cutoff of 600 eV with harder PAW files for the light elements moved 20 shifts by a mean 0.01 eV (0.7%). Like atoms' core levels in the perfect cells differ by up to 0.04 eV, and mostly by under 0.01, so a shift of under 0.1 eV means little. Searching 61 defects again, with three times the random moves, found a lower state at 7 of their 183 stable charges (4%).", "notes": ["Ge's own line isn't given, as this defect is the reference for Ge's other forms in this crystal.", "In our tests on a few gas molecules, the frozen core of this PAW file for Si made Si 2p shifts about 10% larger than all-electron ΔSCF's in PySCF with bonds to F or Cl, and about 20% with bonds to O."], "lines": [{"line": "C 1s", "atom": "C4", "which": "the C whose bonds the defect changes most, or one of several such, which is on or near a site of its own, 2.0 Å from the nearest part of the defect", "neighbours_in_r²SCAN": "3 Si at 1.87 to 1.88 Å and 1 Ge at 1.96 Å", "Bader_charge_in_r²SCAN_e": -2.47, "against": "the line of C on the same kind of site in the perfect crystal", "shift_eV": {"r²SCAN": 0.04, "HSE06": 0.04, "PBEsol": 0.05}, "shift_from_the_mean_line_of_all_its_sites_eV": {"r²SCAN": 0.07, "HSE06": 0.07, "PBEsol": 0.08}, "agreement_between_methods": "The three methods agree that it's within 0.1 eV of zero. They span 0.01 eV.", "parts_in_r²SCAN_eV": {"initial_state": 0.13, "screening": -0.09}, "alignment_and_images_included_in_r²SCAN_eV": -0.02, "reference_sites_in_r²SCAN": [{"share": 0.5, "neighbours": "4 Si at 1.88 to 1.90 Å", "Bader_charge_e": -2.77, "shift_from_the_mean_eV": -0.03}, {"is_this_atom's": true, "share": 0.5, "neighbours": "4 Si at 1.89 Å", "Bader_charge_e": -2.77, "shift_from_the_mean_eV": 0.03}]}, {"line": "Si 2p", "atom": "Si6", "which": "of the Si at and around the defect, the one with the largest initial-state shift, which is on or near a site of its own, 3.1 Å from the nearest part of the defect", "neighbours_in_r²SCAN": "4 C at 1.87 to 1.90 Å", "Bader_charge_in_r²SCAN_e": 2.77, "against": "the line of Si on the same kind of site in the perfect crystal", "shift_eV": {"r²SCAN": -0.03, "HSE06": -0.03, "PBEsol": -0.03}, "shift_from_the_mean_line_of_all_its_sites_eV": {"r²SCAN": -0.01, "HSE06": -0.01, "PBEsol": -0.01}, "agreement_between_methods": "The three methods agree that it's within 0.1 eV of zero. They span 0.00 eV.", "parts_in_r²SCAN_eV": {"initial_state": -0.04, "screening": 0.01}, "alignment_and_images_included_in_r²SCAN_eV": -0.02, "reference_sites_in_r²SCAN": [{"share": 0.5, "neighbours": "4 C at 1.88 to 1.89 Å", "Bader_charge_e": 2.77, "shift_from_the_mean_eV": -0.02}, {"is_this_atom's": true, "share": 0.5, "neighbours": "4 C at 1.89 to 1.90 Å", "Bader_charge_e": 2.76, "shift_from_the_mean_eV": 0.02}]}], "structure_in_r²SCAN": {"shape": "One Ge lies on a 4-fold site of Si, with 4 C at 1.96 Å. The site of Si that holds Ge is of kind 2 of 2, which has 4 C at 1.89 to 1.90 Å in the perfect crystal.", "largest_force_eV_per_Å": 0.03, "triplet_above_the_closed_shell_at_this_structure_and_k_point_eV": 3.03, "nearest_and_most_shifted_atoms": {"columns": "atom, x, y and z (Å from the defect's middle), Bader charge (e), and initial-state shift (eV; C 1s and Si 2p) from its own site in the perfect crystal, or for one of the defect's own atoms from its reference", "rows": ["Ge1 0.000 0.000 0.000 +1.49 –", "C2 1.597 -0.920 -0.657 -2.47 +0.12", "C3 0.001 1.844 -0.657 -2.47 +0.12", "C4 -1.598 -0.922 -0.656 -2.47 +0.13", "C5 0.001 0.001 1.965 -2.47 +0.14", "Si6 1.549 -2.675 -0.003 +2.77 -0.04", "Si7 -1.542 2.679 -0.003 +2.77 -0.03", "Si8 -1.549 -2.676 -0.003 +2.77 -0.03", "Si9 -3.093 -0.003 -0.003 +2.77 -0.03", "Si10 1.544 2.681 -0.003 +2.77 -0.03", "Si11 3.093 -0.003 -0.003 +2.77 -0.03", "Si12 -1.545 -0.891 2.532 +2.78 -0.03", "Si13 1.545 -0.891 2.533 +2.78 -0.03", "Si14 0.001 1.784 2.532 +2.78 -0.03", "Si15 1.548 -0.892 -2.532 +2.78 -0.03", "Si16 -1.549 -0.892 -2.533 +2.78 -0.03"]}, "primitive_cell_Å": ["3.0779 0.0000 0.0000", "-1.5390 2.6655 0.0000", "0.0000 0.0000 10.0772"], "supercell_matrix": [[0, 4, 0], [2, -1, -1], [-5, -2, 0]], "nearest_image_Å": 12.3}, "run_times": ["r²SCAN relaxation in VASP, with core levels and a triplet's single point (160 atoms): 444 s on 16 vCPUs (AMD EPYC).", "r²SCAN relaxation of the perfect cell in VASP, with core levels (160 atoms): 178 s on 16 vCPUs (AMD EPYC).", "r²SCAN single point in VASP, and its Bader charges in critic2, 2 runs (160 atoms): 349 to 429 s each on 16 vCPUs (AMD EPYC).", "r²SCAN single points without a core hole and with each, in VASP, from a semilocal warm-up, 3 runs (160 atoms): 571 to 649 s each on 16 vCPUs (AMD EPYC, Intel Xeon).", "HSE06 single point without a core hole, in VASP, from a semilocal warm-up, 2 runs (160 atoms): 427 to 517 s each on 16 vCPUs (AMD EPYC).", "HSE06 single point with a core hole, in VASP, from a semilocal warm-up, 6 runs (160 atoms): 405 to 798 s each on 16 vCPUs (AMD EPYC, Intel Xeon).", "PBEsol single points without a core hole and with each, in VASP, from a semilocal warm-up, 3 runs (160 atoms): 200 to 266 s each on 16 vCPUs (AMD EPYC).", "PBEsol single point without a core hole, in VASP, from a semilocal warm-up (160 atoms): 79 s on 16 vCPUs (AMD EPYC)."]}